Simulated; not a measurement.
{"formula": "TaCuGa", "space_group": "Amm2", "property": "relaxed structure and formation energy", "method": {"name": "r²SCAN", "program": "dft", "known_error": "On alloys and other crystals with few anions or none in our tests, it missed measured formation enthalpies by 0.05 eV per atom and volumes by 1.5% on average. Its competing phases and elements may have used any of our builds. Put on one zero, their energies agreed within 0.13 meV per atom in nine of ten, but about one magnetic run in fifty ended in another state."}, "notes": ["A learned potential took the relaxation's first steps, and DFT finished it. No distortion of lower symmetry was looked for, except any that an order of spins or orbitals brings, so the crystal may be unstable against one.", "The values with spin–orbit coupling rest on a further run, with no atom moved. All the others leave it out.", "The hull is built from a list of measured and predicted phases of these elements, in the same method. Most of those were relaxed by a learned potential and then loosely by DFT, which in a few left the potential's cell as it was.", "In our tests the cohesive energies of 22 transition metals missed by 0.4 eV per atom on average, and a compound carries its elements' errors in proportion.", "The states at the Fermi level are averaged over about 0.1 eV.", "A label such as Ta1 counts that element's sites, in the structure's order.", "The formation energy is relative to bcc Ta, fcc Cu and α-Ga."], "values": {"formation_energy_eV_per_atom": -0.216, "energy_above_hull_meV_per_atom": 39, "cohesive_energy_eV_per_atom": 5.11, "band_gap_eV": 0.0, "states_at_fermi_level_per_eV_per_atom": 0.34, "unenhanced_sommerfeld_coefficient_mJ_per_K2_per_mol_of_atoms": 0.79, "density_g_per_cm3": 12.23, "volume_Å3_per_atom": 14.22, "magnetic_order": "none", "formation_energy_with_spin_orbit_eV_per_atom": -0.217, "band_gap_with_spin_orbit_eV": 0.0, "states_at_fermi_level_with_spin_orbit_per_eV_per_atom": 0.33, "dimensions_of_bonding": 3, "is_polar": true, "nearest_neighbours_Å": {"Cu–Cu": 2.37, "Cu–Ga": 2.41, "Ta–Cu": 2.84, "Ta–Ga": 2.84}, "neighbours": {"Ta1": "5 Ga (1 at 2.84, 2 at 2.89 and 2 at 2.93 Å), 7 Cu at 2.86 to 2.95 Å and 4 Ta (1 at 2.90, 1 at 2.99 and 2 at 3.08 Å)", "Ta2": "5 Cu (2 at 2.84, 1 at 2.87 and 2 at 2.92 Å), 7 Ga at 2.86 to 2.97 Å and 4 Ta (1 at 2.99, 1 at 3.00 and 2 at 3.08 Å)", "Cu1 and Cu3": "4 Cu at 2.37 to 2.63 Å, 2 Ga at 2.42 to 2.43 Å and 6 Ta at 2.84 to 2.90 Å [icosahedron]", "Cu2": "6 Ga (2 at 2.41, 2 at 2.48 and 2 at 2.53 Å) and 6 Ta (4 at 2.92 and 2 at 2.95 Å) [icosahedron]", "Ga1": "4 Cu (2 at 2.42, 1 at 2.43 and 1 at 2.48 Å), 2 Ga at 2.61 Å and 6 Ta at 2.84 to 2.97 Å [icosahedron]", "Ga2": "2 Cu at 2.41 and 2.53 Å, 4 Ga (1 at 2.41, 1 at 2.60 and 2 at 2.61 Å) and 6 Ta (2 at 2.86, 2 at 2.89 and 2 at 2.92 Å) [icosahedron]"}, "lowest_mixture_of_other_formulas": [{"formula": "Ta3Ga2", "space_group": "P4/mbm", "share_of_atoms": 0.556, "formation_energy_eV_per_atom": -0.364, "structure_is_from": "the Materials Project"}, {"formula": "Cu3Ga", "space_group": "P6_3/mmc", "share_of_atoms": 0.444, "formation_energy_eV_per_atom": -0.105, "structure_is_from": "the Materials Project"}], "energy_above_that_mixture_meV_per_atom": 33}, "structure": {"cell": {"a": 8.004, "b": 5.011, "c": 8.506}, "sites": [["Ta", "4c", 0.1812, 0, 0], ["Ta", "4c", 0.3123, 0, 0.3291], ["Cu", "2a", 0, 0, 0.494], ["Cu", "2b", 0.5, 0, 0.8261], ["Cu", "4d", 0, 0.2379, 0.2532], ["Ga", "4c", 0.2378, 0, 0.6708], ["Ga", "4e", 0.5, 0.2405, 0.0708]], "relaxed_in": "r²SCAN", "before_relaxation": {"source": "a guess, made by putting other elements into another crystal's structure, and relaxing or resizing it with learned potentials", "space_group": "Amm2", "cell": {"a": 8.045, "b": 5.021, "c": 8.484}, "sites": [["Ta", "4c", 0.1815, 0, 0], ["Ta", "4c", 0.3105, 0, 0.3308], ["Cu", "2a", 0, 0, 0.4949], ["Cu", "2b", 0.5, 0, 0.826], ["Cu", "4d", 0, 0.2381, 0.253], ["Ga", "4c", 0.2375, 0, 0.6722], ["Ga", "4e", 0.5, 0.2402, 0.0698]]}}, "notes_on_the_results": {"notes": ["The crystal lies 39 meV per atom above another structure of this formula, one from our own calculations in space group Cmcm. That structure has a formation energy of −0.255 eV per atom and 14.2 Å³ per atom, and is listed with 12 atoms in its primitive cell. On its own mesh of k-points, that structure's gap is zero in r²SCAN.", "The relaxed crystal is itself among the listed phases, one built by analogy with a form of TaCuAl.", "No lower state came from starting with parallel or opposed spins."]}, "run_times": {"relaxation_and_ground_state": ["The learned potential PET-MAD, first guess at the structure, which DFT may not use (12 atoms): 11 s on 4 vCPUs (Intel Xeon).", "r²SCAN single point, 7 runs (12 atoms): from 21 s (180 k-points, light settings) to 59 s (480 k-points) on 4 vCPUs (Intel Xeon), summing to 4.2 min.", "r²SCAN single point, 5 runs (spin-polarised, light settings): from 15 s (12 atoms, 180 k-points) to 58 s (24 atoms, 90 k-points) on 16 vCPUs (Intel Xeon), summing to 3.5 min.", "r²SCAN relaxation (12 atoms, 256 k-points, 5 steps): 21 s on 16 vCPUs (Intel Xeon).", "r²SCAN single point with band energies (12 atoms, 288 k-points, bands at 219 k-points): 37 s on 16 vCPUs (Intel Xeon).", "r²SCAN single point with density of states (12 atoms, 108 k-points, 864-point k-mesh for the density of states): 16 s on 16 vCPUs (Intel Xeon).", "r²SCAN+SOC single point with density of states (12 atoms, 108 k-points, 864-point k-mesh for the density of states): 63 s on 16 vCPUs (Intel Xeon).", "Together these used 1.8 vCPU-hours."]}}